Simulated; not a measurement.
{"formula": "Sc6Fe2Si", "space_group": "Immm", "property": "electric field gradients and quadrupole couplings", "method": {"name": "r²SCAN", "program": "dft", "known_error": "In our tests on 74 crystals, none a known magnet or with a U, 83 quadrupole couplings lay typically 10% from the measured ones, but small ones can be far off, and in four salts with nearly degenerate d orbitals Fe's Mössbauer splittings were mostly 1.6 to 3 times too large."}, "notes": ["The gradients are for atoms at rest. Vzz is the tensor's principal value of largest size. A coupling is the size of eQVzz/h, for the isotope's tabulated quadrupole moment Q (Stone, IAEA, INDC(NDS)-0833, 2021). A site's number counts its element's sites in the structure's order.", "The gradients are those of the magnetic state, whose order, uneven filling of the orbitals or slight distortion can give a site a gradient or an asymmetry that the structure's symmetry forbids. Where it makes a site's atoms differ, the largest is given. An NQR line leaves out the hyperfine field of that order, which would split it.", "The remaining notes are on the crystal's structure and ground state.", "r²SCAN puts the magnetic metals Cr, Fe and Co too low in energy beside many of their compounds, so one that has been made can seem unstable, most of all where that element is among its competing phases.", "r²SCAN can give a metal moments that are too large, or that the real one lacks, and can choose the wrong order."], "caution": "Some of these results are doubtful; see the notes after them.", "structure": {"cell": {"a": 8.902, "b": 8.734, "c": 9.141}, "sites": [["Sc", "8l", 0, 0.2968, 0.242], ["Sc", "8m", 0.2058, 0, 0.1808], ["Sc", "8n", 0.2715, 0.3183, 0], ["Fe", "4g", 0, 0.1302, 0], ["Fe", "4i", 0, 0, 0.3829], ["Si", "2b", 0, 0.5, 0.5], ["Si", "2d", 0.5, 0, 0.5]], "relaxed_in": "r²SCAN", "starting_structure": "a calculated one from the Alexandria database"}, "values": {"sites": {"Sc1": {"Vzz_1e21_V_per_m2": 2.23, "asymmetry": 0.91, "Vzz_axis": "along a", "isotope": "45Sc", "quadrupole_coupling_size_MHz": 11.9, "highest_NQR_line_MHz": 2.32}, "Sc2": {"Vzz_1e21_V_per_m2": -1.16, "asymmetry": 0.1, "Vzz_axis": "at 62° to its shortest bond (to Fe)", "isotope": "45Sc", "quadrupole_coupling_size_MHz": 6.15, "highest_NQR_line_MHz": 1.32}, "Sc3": {"Vzz_1e21_V_per_m2": -4.41, "asymmetry": 0.51, "Vzz_axis": "towards a neighbouring Fe", "isotope": "45Sc", "quadrupole_coupling_size_MHz": 23.5, "highest_NQR_line_MHz": 4.9}, "Fe1": {"Vzz_1e21_V_per_m2": 4.44, "asymmetry": 0.78}, "Fe2": {"Vzz_1e21_V_per_m2": -2.78, "asymmetry": 0.91}, "Si1": {"Vzz_1e21_V_per_m2": -2.13, "asymmetry": 0.22}, "Si2": {"Vzz_1e21_V_per_m2": -0.94, "asymmetry": 0.29}}}, "ground_state": {"method": "r²SCAN", "program": "dft", "energy_above_hull_meV_per_atom": 98, "magnetic_order": "ferromagnetic", "kind_of_order_is_decided_in_this_method": false}, "notes_on_the_results": {"notes": ["At Fe1, Fe2, Si1 and Si2, a coarser mesh of k-points may change the gradient by up to a quarter, or by 0.04 × 10²¹ V/m² where it is small.", "Where the asymmetry is near 1, Vzz's sign and axis say little.", "The remaining notes are on the crystal's structure and ground state.", "The magnetic order is undecided, since the lowest states are too close to rank with confidence."]}, "run_times": {"this_property": ["r²SCAN single point with electric field gradients, 2 runs (18 atoms, spin-polarised): 52 s (256 k-points) and 89 s (500 k-points) on 16 vCPUs (AMD EPYC)."]}}